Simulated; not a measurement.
{"formula": "C14H8N4S2", "space_group": "P2_1/c", "property": "Bader charges", "method": {"name": "r²SCAN+rVV10, with Bader's analysis of the density", "program": "our DFT code", "known_error": "In our tests on over 100 crystals, our DFT code's and VASP's mean charges of an element differed by 0.01 e in the median, and by about 0.3 e at most, in perchlorates, where our DFT code's match a calculation with all the electrons."}, "notes": ["Sites are numbered by element in the order of the structure's list, and are given only where an element's atoms differ by 0.05 e or more.", "A Bader charge is not an oxidation state: in a salt it's usually smaller, and in an alloy it also counts how the atoms share the space.", "Our own script averages the atoms' charges, and gives any maximum of the density on a bond between two like atoms of a non-metal or metalloid to those atoms."], "caution": "The crystal's structure or ground state is in some doubt; see the notes after the results.", "structure": {"cell": {"a": 4.328, "b": 10.899, "c": 12.965, "beta": 105.19}, "sites": [["C", "4e", 0.0356, 0.0614, 0.0136], ["C", "4e", 0.1365, 0.5462, 0.2047], ["C", "4e", 0.1426, 0.3344, 0.2431], ["C", "4e", 0.2342, 0.583, 0.8949], ["C", "4e", 0.2846, 0.0508, 0.7703], ["C", "4e", 0.3051, 0.0784, 0.1002], ["C", "4e", 0.4385, 0.5322, 0.6405], ["H", "4e", 0.2301, 0.6388, 0.2191], ["H", "4e", 0.2379, 0.2466, 0.7898], ["H", "4e", 0.4078, 0.1663, 0.1293], ["H", "4e", 0.4444, 0.5965, 0.9616], ["N", "4e", 0.1132, 0.6824, 0.8388], ["N", "4e", 0.121, 0.0312, 0.3767], ["S", "4e", 0.2339, 0.6572, 0.5693]], "relaxed_in": "r²SCAN+rVV10", "starting_structure": "a measured one from the Crystallography Open Database"}, "values": {"mean_charges_e": {"C": 0.28, "H": 0.09, "N": -1.3, "S": 0.27}, "charges_of_unlike_sites_e": {"C1": -0.2, "C2": 0.59, "C3": 0.57, "C4": 1.14, "C5": 0.01, "C6": 0.04, "C7": -0.19}, "mean_basin_volumes_Å3": {"C": 9.3, "H": 5.9, "N": 16.9, "S": 24.1}}, "ground_state": {"method": "r²SCAN+rVV10", "program": "our DFT code", "energy_above_hull_meV_per_atom": 262, "magnetic_order": "none"}, "notes_on_the_results": {"notes": ["The remaining notes are on the crystal's structure and ground state.", "In our tests on crystals of molecules, so narrow a gap in r²SCAN+rVV10 was typically 25 to 40% narrower than HSE06's, which may itself be too narrow."]}, "run_times": {"this_property": ["Our DFT code, r²SCAN+rVV10 single point with Bader charges (56 atoms, 84 k-points): 20 s on 16 vCPUs (AMD EPYC)."]}}